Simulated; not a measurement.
{"formula": "La3Al3Si", "space_group": "Imm2", "property": "magnetic moments under pressure", "method": {"name": "r²SCAN, from cells of slightly less and more volume with the shape and atoms relaxed, at 0 K", "program": "dft", "known_error": "In our tests of r²SCAN on three strongly magnetic metals, the net moment's fall with pressure was within 12% of the measured one in two of them, but three times too small in YFe₂, and in 29 crystals whose d ln m/d ln V was 1 or more, another meta-GGA found no magnetic order in half, and typically differed by a factor of two in the rest."}, "caution": "The crystal's structure or ground state is in some doubt; see the notes after the results.", "structure": {"cell": {"a": 4.296, "b": 4.544, "c": 19.422}, "sites": [["La", "2a", 0, 0, 0], ["La", "2a", 0, 0, 0.3703], ["La", "2b", 0, 0.5, 0.6801], ["Al", "2a", 0, 0, 0.548], ["Al", "2a", 0, 0, 0.8192], ["Al", "2b", 0, 0.5, 0.2463], ["Si", "2b", 0, 0.5, 0.119]], "relaxed_in": "r²SCAN", "starting_structure": "a calculated one from the Alexandria database"}, "values": {"log_moment_slope_with_log_volume": 1.21, "hydrostatic_bulk_modulus_GPa": 55.6}, "ground_state": {"method": "r²SCAN", "program": "dft", "energy_above_hull_meV_per_atom": 43, "magnetic_order": "ferromagnetic", "kind_of_order_is_decided_in_this_method": false}, "notes_on_the_results": {"notes": ["With 2% less and more volume (steps of 0.02 in ln V), and the shape and atoms relaxed, in the same magnetic order, the pressure changes by +1.14 and −1.08 GPa, which is a bulk modulus of 55.6 GPa. Each 1% of volume changes a by 0.29%, b by 0.45% and c by 0.26%.", "The integral of the spin density's size, which is 0.19 μB per atom, changes by −2.73% when squeezed and by +2.10% when stretched, so d ln m/d ln V is 1.21. The net moment changes by −0.039 and +0.029 μB per formula unit.", "The remaining notes are on the crystal's structure and ground state.", "The magnetic order is undecided, since the lowest states are too close to rank with confidence. DFT often gives a metal weak moments that the real one lacks, so this one's may not be real."]}, "run_times": {"this_property": ["r²SCAN relaxation in a fixed cell, 8 runs (7 atoms, 512 k-points, spin-polarised): from 25 s (1 step) to 71 s (4 steps) on 16 vCPUs (AMD EPYC), summing to 6.3 min."]}}